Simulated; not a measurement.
{"formula": "SrLaAg2", "space_group": "Amm2", "property": "electric field gradients and quadrupole couplings", "method": {"name": "r²SCAN", "program": "dft", "known_error": "In our tests on 74 crystals, 83 quadrupole couplings of various elements lay typically 10% from the measured ones, and within 25% four times in five, though small ones can be far off."}, "notes": ["The gradients are for atoms at rest. Vzz is the tensor's principal value of largest size. A coupling is the size of eQVzz/h, for the isotope's tabulated quadrupole moment Q (Stone, IAEA, INDC(NDS)-0833, 2021). A site's number counts its element's sites in the structure's order."], "caution": "Some of these results are doubtful; see the notes after them.", "values": {"sites": {"Sr": {"Vzz_1e21_V_per_m2": -2.45, "asymmetry": 0.54, "isotope": "87Sr", "quadrupole_coupling_size_MHz": 18.0, "highest_NQR_line_MHz": 2.93}, "La": {"Vzz_1e21_V_per_m2": 3.84, "asymmetry": 0.35, "Vzz_axis": "along c (towards a neighbouring Ag)", "isotope": "139La", "quadrupole_coupling_size_MHz": 19.1, "highest_NQR_line_MHz": 4.04}, "Ag1": {"Vzz_1e21_V_per_m2": -7.91, "asymmetry": 0.44}, "Ag2": {"Vzz_1e21_V_per_m2": 4.66, "asymmetry": 0.99}}}, "structure": {"cell": {"a": 4.95, "b": 4.166, "c": 11.589}, "sites": [["Sr", "2a", 0, 0, 0], ["La", "2b", 0.5, 0, 0.2757], ["Ag", "2a", 0, 0, 0.7176], ["Ag", "2b", 0.5, 0, 0.5677]], "relaxed_in": "r²SCAN", "starting_structure": "a calculated one from the Alexandria database"}, "ground_state": {"method": "r²SCAN", "program": "dft", "energy_above_hull_meV_per_atom": 33, "magnetic_order": "none"}, "notes_on_the_results": {"notes": ["At Sr, Ag1 and Ag2, a coarser mesh of k-points may change the gradient by up to a quarter, or by 0.04 × 10²¹ V/m² where it is small.", "Where the asymmetry is near 1, Vzz's sign and axis say little.", "The remaining notes are on the crystal's structure and ground state.", "Another structure of this formula, one from Alexandria in space group P4/mmm, lies 12 meV per atom below the crystal."]}, "run_times": {"this_property": ["r²SCAN single point with electric field gradients, 2 runs (4 atoms): 29 s (3,234 k-points) and 67 s (8,712 k-points) on 16 vCPUs (Intel Xeon)."]}}